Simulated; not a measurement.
{"formula": "C12H12Cl4N2Pt", "space_group": "P-1", "property": "effective masses", "method": {"name": "r²SCAN+rVV10 without spin–orbit coupling or phonons, as the bare bands' conductivity masses, averaged over each edge's carriers at 300 K", "program": "The DFT code and BoltzTraP2 26.3.1"}, "notes": ["A carrier's mass is the harmonic mean over directions.", "The distance to the next band is the least at one k-point, among the states within 0.1 eV of the edge.", "Spin–orbit coupling on its heavy atoms can change the masses markedly.", "Values are capped at 50 mₑ. A heavier mass is only rough, and the interpolation's noise can make it far too light.", "Coordinates of k are in the reciprocal axes of the conventional cell.", "The remaining notes are on the crystal's structure and ground state.", "With spin–orbit coupling a gap in r²SCAN+rVV10 is usually too narrow, so it needn't be nearer the real one than the gap without."], "caution": "Some of these results are doubtful; see the notes after them.", "values": {"electron_mass_mₑ": 2.4, "electron_masses_by_direction_mₑ": {"at 3° from a": 0.85, "at 16° from b": 15, "at 11° from the normal to the ab plane": 36}, "electron_density_of_states_mass_mₑ": 4.4, "effective_density_of_conduction_states_at_300_K_per_cm3": 2.3e+20, "conduction_bottom_at": "Γ", "distance_to_the_next_conduction_band_eV": 1.32, "hole_mass_mₑ": 21, "hole_masses_by_direction_mₑ": {"along a": 7.6, "at 13° from [01−1]": "over 50", "at 18° from [111]": "over 50"}, "hole_density_of_states_mass_mₑ": 22, "effective_density_of_valence_states_at_300_K_per_cm3": 2.6e+21, "valence_top_at": "near k = (0.5, 0.2, −0.2)", "distance_to_the_next_valence_band_eV": 0.03}, "structure": {"cell": {"a": 6.77, "b": 7.532, "c": 7.793, "alpha": 97.24, "beta": 110.62, "gamma": 104.28}, "sites": [["N", "2i", 0.2638, 0.7645, 0.7551], ["H", "2i", 0.0839, 0.5786, 0.1656], ["H", "2i", 0.2077, 0.2454, 0.5811], ["H", "2i", 0.1996, 0.9134, 0.5476], ["H", "2i", 0.3202, 0.6054, 0.953], ["H", "2i", 0.4314, 0.8352, 0.8041], ["H", "2i", 0.4531, 0.6419, 0.377], ["Pt", "1a", 0, 0, 0], ["C", "2i", 0.0293, 0.4654, 0.2277], ["C", "2i", 0.1004, 0.2812, 0.4598], ["C", "2i", 0.1242, 0.8091, 0.6087], ["C", "2i", 0.1827, 0.421, 0.377], ["C", "2i", 0.1934, 0.6317, 0.8381], ["C", "2i", 0.4167, 0.5225, 0.4385], ["Cl", "2i", 0.2535, 0.2172, 0.9344], ["Cl", "2i", 0.2913, 0.9617, 0.2443]], "relaxed_in": "r²SCAN+rVV10", "starting_structure": "a measured one from the Crystallography Open Database"}, "ground_state": {"method": "r²SCAN+rVV10", "program": "dft", "energy_above_hull_meV_per_atom": 188, "magnetic_order": "none"}, "notes_on_the_results": {"notes": ["Holes, whose edge lies at a point near k = (0.5, 0.2, −0.2): 7.61 mₑ along a, 170 at 13° from [01−1] and 240 at 18° from [111], with a harmonic mean of 21.2. Their density-of-states mass, with all bands and valleys, is 22.1 mₑ. At the edge's own wavevector, the next band lies 0.12 eV lower. Among the states within 0.1 eV of the edge, that vertical distance falls to about 0.03 eV.", "The gap of these bands, 1.07 eV, is well under HSE06's with spin–orbit coupling, 1.80, so their edges may be other states than the real ones, or have other shapes.", "The remaining notes are on the crystal's structure and ground state.", "In our tests on crystals of molecules, so narrow a gap in r²SCAN+rVV10 was typically 25 to 40% narrower than HSE06's."], "on_the_method": {"known_error": "We have no test on crystals of molecules or on bands as narrow as its holes', whose masses depend strongly on the functional, and whose real carriers often hop as small polarons."}}, "run_times": {"this_property": ["r²SCAN+rVV10 single point with band energies, 6 runs (31 atoms, 36 k-points): from 8 s (bands at 1 k-point) to 24 s (bands at 320 k-points) on 16 vCPUs (AMD EPYC), summing to 1.7 min.", "BoltzTraP2, band interpolation and Boltzmann transport (31 atoms, 5 bands, 611 irreducible k-points): 8 s on 4 vCPUs (AMD EPYC).", "Together these used 28 vCPU-minutes."]}}